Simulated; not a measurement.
{"formula": "MoB2", "space_group": "P6/mmm", "property": "surface energy and work function", "of": {"face": "(1 0 -1 1)", "termination": "B, with Mo at 0.34 Å beneath it as cut"}, "method": {"name": "r²SCAN on a slab", "program": "dft", "known_error": "In our r²SCAN tests, work functions were 0.2 eV too low on average and up to 0.7 (37 faces of 16 crystals), and five elements' mean surface energies within 21% of measurement; compounds' are untested."}, "notes": ["The surface stress is rough: in our test on one face of a metal, it went from 0.8 to 1.9 N/m with the mesh and the thickness.", "The slab is bare and stoichiometric. A learned potential (PET-OMat) chose its cut and starting positions, from which r²SCAN relaxed it. A reconstruction may have been missed, and no other thickness was tried.", "The remaining notes are on the crystal's structure and ground state.", "A real form can lie above another if it is made at high pressure or temperature. DFT can also misrank two forms, as r²SCAN puts rutile above anatase, and hcp Co above bcc."], "structure": {"cell": {"a": 3.017, "c": 3.324}, "sites": [["Mo", "1a", 0, 0, 0], ["B", "2d", "1/3", "2/3", 0.5]], "relaxed_in": "r²SCAN", "starting_structure": "a calculated one from the Materials Project", "slab": {"atoms": 24, "thickness_A": 16.4, "surface_cell": {"a": 3.02, "b": 4.49, "gamma": 70.4}}}, "values": {"surface_energy_J_per_m2": 0.97, "work_function_eV": 4.94, "tensile_surface_stress_averaged_over_directions_N_per_m": 5.1, "outer_atoms_move_out_from_slab_middle_A": {"B": -0.04}}, "ground_state": {"method": "r²SCAN", "program": "dft", "energy_above_hull_meV_per_atom": 178, "magnetic_order": "none"}, "notes_on_the_results": {"notes": ["The cut breaks 47.0 Mo–B (2.41 Å), 23.5 Mo–Mo (3.02 to 3.32 Å) and 7.8 B–B (1.74 Å) bonds per nm², for the two new faces together.", "The remaining notes are on the crystal's structure and ground state.", "The crystal lies 178 meV per atom above another structure of this formula, one from the Materials Project in space group R-3m."]}, "run_times": {"this_property": ["The learned potential PET-OMat, first guess at the structure, which DFT may not use (3 atoms): 11 s on 4 vCPUs (AMD EPYC).", "The learned potential PET-OMat, screening and relaxations of candidate slabs, 3 runs (at most 112 atoms): from 25 s (1 face) to 1.7 min (12 faces) on 16 vCPUs (AMD EPYC), summing to 2.5 min.", "r²SCAN relaxation in a fixed cell, 4 runs (cell with vacuum): from 9 s (15 atoms, 144 k-points, 5 steps) to 40 s (36 atoms, 72 k-points, 8 steps) on 16 vCPUs (AMD EPYC), summing to 1.7 min.", "r²SCAN single point, 4 runs: from 6 s (6 atoms, 3,960 k-points) to 43 s (36 atoms, 162 k-points, cell with vacuum) on 16 vCPUs (AMD EPYC), summing to 1.7 min.", "r²SCAN single point, 4 runs: from 9 s (3 atoms, 6,480 k-points) to 51 s (3 atoms, 10,368 k-points) on 4 vCPUs (AMD EPYC), summing to 2.0 min.", "Together these used 1.7 vCPU-hours.", "These runs were for 4 cuts of its faces together."]}}